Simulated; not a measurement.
{"material": "amorphous Ti₀.₈Al₀.₂O₁.₉ on InGaAs₂", "family": "amorphous insulators on silicon, germanium and other cubic channels", "design": {"channel": "InGaAs2", "host": "Ti", "guest": "Al", "share": 0.2, "nitrogen": 0}, "what": "one periodic stack of amorphous Ti₀.₈Al₀.₂O₁.₉ and InGaAs₂(001), with two interfaces", "formula": "Al10Ga24In24Ti40As40O107", "method": "A stack is periodic, with two abrupt interfaces on InGaAs₂(001), and has no native oxide, interlayer, hydrogen or fixed charge. Both of the channel's faces end in Ga and In. The insulator has just enough extra anions to take the electrons of the faces' cut bonds. The channel is an unstrained, ordered cell of eight atoms, and not a random alloy. The insulator was melted and quenched between the faces by the learned potential PET-MAD, with every mass set to 25 u, under restraints that keep the channel whole, its back bonds free of anions, the anions apart and the film unpolarised. Then r²SCAN relaxed it for up to about eight steps at one k-point, with the channel's inner planes held, and lined up the two sides by the potentials at their atoms. The insulator's edges are medians over 6 cells of the glass alone, which PET-MAD quenched and r²SCAN relaxed. They are from PBE0 with 1/ε∞ of exact exchange, in one snapshot of PET-MAD's zero-point and 300 K vibrations. The channel's edges are HSE06's at r²SCAN's lattice, with the valence edge raised as spin–orbit coupling raises r²SCAN's. The code is our DFT code, but for the channel's lattice and spin–orbit shift and the glass's ε∞, which are VASP's.", "check_against_measurements": {"summary": "This method failed its check, against internal photoemission from one group on 12 channels and photoemission from seven groups on silicon. Between channels, a change in the insulator's conduction edge over the channel's valence edge was 0.68 eV off (root mean square), where 0.5 was allowed and predicting no change gives 0.70. A change of insulator was 0.69 eV off for electrons, against 0.64, and 0.87 for holes, against 0.92. Without silica, both were about twice as far off as predicting no change. Against internal photoemission, the conduction edges of insulators other than silica lay 0.5 eV too low on silicon, on average, and 0.5 eV too high on germanium. Barriers for holes were 0.7 eV too high on average, and Al₂O₃'s and HfO₂'s on silicon 0.9 to 2.3 eV too high. Nine of the alloy channels weren't compared, SiGe among them. The channel's gap, which the barrier for electrons subtracts, is unchecked, as are the density, the permittivity and the bonds.", "properties": {}}, "caveats": ["The potential feels no long-range field, and it sets where the ions near the interface end up, and so the interface's dipole. Melting eight pairs again in r²SCAN moved their mean barriers by up to 0.7 eV, and the standard errors leave that out.", "A stack has a gap if r²SCAN gives it over 0.3 eV at its one k-point. The others are averaged in, and the mean is unsound if they are the majority.", "By our own rule, a cell is partly crystallised if its cations' strongest Bragg peak is over half a perfect crystal's. Glassy ones have 0.15 to 0.4 of it, and some lie between.", "The hybrid's gaps of these glasses can miss those of real films by about 2 eV either way. Silica's is 9.9 eV against a measured 8.9 (Afanas'ev and Stesmans, 2000)."], "this_stack": {"electron_barrier_ev": 1.994, "hole_barrier_ev": 2.202, "r2scan_gap_at_one_k_point_ev": 1.357}, "mean_of_all_stacks": {"electron_barrier_ev": 1.65, "hole_barrier_ev": 2.548, "percent_with_a_gap": 100.0}, "partly_crystallised": false, "strongest_bragg_peak_of_the_cations": 0.184, "mean_atom_of_the_channel_faces": {"bonds_to_insulator_anions": 2.188, "bonds_to_insulator_cations": 0.375, "bonds_along_the_face": 0.0, "share_with_under_four_bonds": 0.0}, "largest_force_left_ev_angstrom": 0.313, "quench_ps": 13.8, "structure_from_learned_potential": {"lattice_angstrom": [[11.782, 0.0, 0.0], [0.0, 11.782, 0.0], [0.0, 0.0, 32.715]], "sites_fractional": [["Ga", 0.9889, 0.9607, 0.4387], ["In", 0.2797, 0.305, 0.4638], ["Ga", 0.9509, 0.454, 0.4698], ["In", 0.2191, 0.7691, 0.4627], ["Ga", 0.5228, 0.0348, 0.4556], ["In", 0.7521, 0.2355, 0.4429], ["Ga", 0.5001, 0.5055, 0.4421], ["In", 0.7472, 0.7439, 0.4362], ["As", 0.1057, 0.3793, 0.4157], ["As", 0.3832, 0.1435, 0.4137], ["As", 0.1248, 0.8612, 0.3982], ["As", 0.3693, 0.6407, 0.4101], ["As", 0.6123, 0.3682, 0.4024], ["As", 0.8911, 0.115, 0.4008], ["As", 0.6026, 0.8849, 0.4062], ["As", 0.8873, 0.6068, 0.4022], ["Ga", 0.0069, 0.2525, 0.3619], ["In", 0.2586, 0.0086, 0.3621], ["Ga", 0.9927, 0.7382, 0.3583], ["In", 0.2423, 0.5012, 0.3645], ["Ga", 0.4957, 0.2477, 0.3598], ["In", 0.7451, 0.9956, 0.359], ["Ga", 0.4918, 0.7514, 0.3619], ["In", 0.7461, 0.4966, 0.3584], ["As", 0.1151, 0.125, 0.3151], ["As", 0.385, 0.375, 0.3151], ["As", 0.1151, 0.625, 0.3151], ["As", 0.385, 0.875, 0.3151], ["As", 0.6151, 0.125, 0.3151], ["As", 0.885, 0.375, 0.3151], ["As", 0.6151, 0.625, 0.3151], ["As", 0.885, 0.875, 0.3151], ["Ga", 0.0, 0.0, 0.2701], ["In", 0.25, 0.25, 0.2701], ["Ga", 0.0, 0.5, 0.2701], ["In", 0.25, 0.75, 0.2701], ["Ga", 0.5, 0.0, 0.2701], ["In", 0.75, 0.25, 0.2701], ["Ga", 0.5, 0.5, 0.2701], ["In", 0.75, 0.75, 0.2701], ["As", 0.1151, 0.375, 0.2251], ["As", 0.385, 0.125, 0.2251], ["As", 0.1151, 0.875, 0.2251], ["As", 0.385, 0.625, 0.2251], ["As", 0.6151, 0.375, 0.2251], ["As", 0.885, 0.125, 0.2251], ["As", 0.6151, 0.875, 0.2251], ["As", 0.885, 0.625, 0.2251], ["Ga", 0.0, 0.25, 0.1801], ["In", 0.25, 0.0, 0.1801], ["Ga", 0.0, 0.75, 0.1801], ["In", 0.25, 0.5, 0.1801], ["Ga", 0.5, 0.25, 0.1801], ["In", 0.75, 0.0, 0.1801], ["Ga", 0.5, 0.75, 0.1801], ["In", 0.75, 0.5, 0.1801], ["As", 0.1151, 0.125, 0.135], ["As", 0.385, 0.375, 0.135], ["As", 0.1151, 0.625, 0.135], ["As", 0.385, 0.875, 0.135], ["As", 0.6151, 0.125, 0.135], ["As", 0.885, 0.375, 0.135], ["As", 0.6151, 0.625, 0.135], ["As", 0.885, 0.875, 0.135], ["Ga", 0.0019, 0.004, 0.0888], ["In", 0.2457, 0.2488, 0.0881], ["Ga", 0.0004, 0.5013, 0.0893], ["In", 0.2533, 0.7431, 0.0887], ["Ga", 0.4988, 0.999, 0.0908], ["In", 0.752, 0.2525, 0.0882], ["Ga", 0.502, 0.4949, 0.0901], ["In", 0.7466, 0.7538, 0.0922], ["As", 0.1152, 0.3803, 0.0403], ["As", 0.38, 0.1125, 0.0441], ["As", 0.1262, 0.8809, 0.0451], ["As", 0.3842, 0.6077, 0.0424], ["As", 0.6187, 0.3825, 0.0429], ["As", 0.8909, 0.1317, 0.0424], ["As", 0.6151, 0.8757, 0.0456], ["As", 0.874, 0.628, 0.0471], ["Ga", 0.9698, 0.2892, 0.9962], ["In", 0.2851, 0.9581, 0.9943], ["Ga", 0.9801, 0.7735, 0.0104], ["In", 0.2881, 0.4515, 0.9921], ["Ga", 0.5096, 0.2323, 0.0052], ["In", 0.7366, 0.0178, 0.0024], ["Ga", 0.5014, 0.7436, 0.0036], ["In", 0.7249, 0.5415, 0.9956], ["Al", 0.3516, 0.4905, 0.5287], ["O", 0.5054, 0.3709, 0.8633], ["Ti", 0.8772, 0.5879, 0.6952], ["Ti", 0.4436, 0.8489, 0.7334], ["O", 0.9941, 0.0874, 0.9351], ["Al", 0.4775, 0.5704, 0.7578], ["O", 0.8581, 0.9348, 0.6911], ["O", 0.1886, 0.7297, 0.5877], ["O", 0.6217, 0.7079, 0.5679], ["Ti", 0.8473, 0.0607, 0.7359], ["Ti", 0.2143, 0.9823, 0.6733], ["Ti", 0.7369, 0.2311, 0.6885], ["Ti", 0.321, 0.2115, 0.7854], ["O", 0.1834, 0.7041, 0.9047], ["Al", 0.9356, 0.4677, 0.7875], ["O", 0.5136, 0.4935, 0.7128], ["O", 0.2806, 0.8462, 0.5165], ["O", 0.8046, 0.5171, 0.939], ["O", 0.6584, 0.9761, 0.5473], ["Ti", 0.9055, 0.2638, 0.5287], ["O", 0.0097, 0.5376, 0.8969], ["O", 0.5166, 0.793, 0.4906], ["O", 0.8757, 0.3596, 0.5795], ["O", 0.2946, 0.3308, 0.8183], ["Ti", 0.9911, 0.0303, 0.5281], ["Al", 0.0484, 0.285, 0.8181], ["O", 0.7126, 0.0666, 0.7028], ["O", 0.0732, 0.9939, 0.4851], ["Al", 0.0922, 0.42, 0.9113], ["O", 0.2703, 0.1093, 0.543], ["O", 0.4026, 0.3155, 0.972], ["O", 0.9029, 0.1327, 0.4985], ["O", 0.2835, 0.9678, 0.9315], ["O", 0.0865, 0.436, 0.7964], ["O", 0.007, 0.8064, 0.6408], ["O", 0.0079, 0.8659, 0.9102], ["O", 0.7645, 0.2028, 0.5507], ["O", 0.6033, 0.3432, 0.5912], ["O", 0.033, 0.3137, 0.9438], ["Al", 0.4882, 0.3424, 0.7102], ["O", 0.8723, 0.1989, 0.7181], ["Ti", 0.427, 0.1145, 0.554], ["O", 0.8354, 0.3475, 0.4821], ["Ti", 0.9853, 0.2039, 0.8983], ["O", 0.7992, 0.1023, 0.7899], ["O", 0.8727, 0.7054, 0.8943], ["Ti", 0.0972, 0.6514, 0.554], ["Ti", 0.6166, 0.0768, 0.9193], ["O", 0.6091, 0.9283, 0.6462], ["Ti", 0.7388, 0.2871, 0.6031], ["Ti", 0.9141, 0.956, 0.9364], ["Ti", 0.2912, 0.6014, 0.902], ["O", 0.2103, 0.5535, 0.5269], ["Ti", 0.001, 0.8589, 0.6935], ["O", 0.5724, 0.5295, 0.796], ["O", 0.2569, 0.3453, 0.5267], ["O", 0.2251, 0.0957, 0.7133], ["O", 0.7845, 0.8484, 0.6075], ["O", 0.2625, 0.0468, 0.7917], ["O", 0.0246, 0.1639, 0.5613], ["O", 0.402, 0.4368, 0.4793], ["O", 0.8956, 0.8922, 0.9869], ["O", 0.9543, 0.5086, 0.6544], ["O", 0.0831, 0.7313, 0.5017], ["O", 0.5321, 0.955, 0.9184], ["Ti", 0.7486, 0.9937, 0.6507], ["Al", 0.5296, 0.6215, 0.9201], ["Ti", 0.4603, 0.9008, 0.631], ["O", 0.4535, 0.0035, 0.5061], ["Ti", 0.2276, 0.222, 0.5789], ["Ti", 0.9883, 0.4017, 0.6168], ["O", 0.3817, 0.4923, 0.5835], ["O", 0.9981, 0.0002, 0.7481], ["O", 0.3913, 0.2788, 0.7452], ["O", 0.8793, 0.9121, 0.5371], ["Al", 0.1334, 0.4257, 0.5442], ["O", 0.0269, 0.3709, 0.5118], ["O", 0.9025, 0.3249, 0.8048], ["O", 0.1348, 0.3513, 0.5925], ["O", 0.8918, 0.501, 0.7385], ["Ti", 0.8615, 0.5637, 0.8768], ["O", 0.4295, 0.507, 0.9269], ["Ti", 0.0253, 0.7084, 0.9151], ["O", 0.6201, 0.2797, 0.7163], ["O", 0.8255, 0.3272, 0.9801], ["O", 0.66, 0.1035, 0.4722], ["O", 0.4141, 0.7126, 0.9071], ["O", 0.7653, 0.3513, 0.653], ["O", 0.7604, 0.433, 0.871], ["Ti", 0.463, 0.3784, 0.6107], ["Ti", 0.2267, 0.8712, 0.5738], ["O", 0.6065, 0.1344, 0.9757], ["O", 0.3899, 0.9058, 0.856], ["O", 0.5039, 0.7, 0.7291], ["O", 0.3352, 0.5383, 0.7698], ["O", 0.8377, 0.2455, 0.8971], ["O", 0.9485, 0.7199, 0.7106], ["Ti", 0.5704, 0.6145, 0.6775], ["O", 0.911, 0.5928, 0.4921], ["O", 0.083, 0.9386, 0.5712], ["Ti", 0.9434, 0.8673, 0.5971], ["Al", 0.6632, 0.1162, 0.5267], ["O", 0.7593, 0.0094, 0.9356], ["O", 0.6215, 0.5878, 0.4644], ["O", 0.8872, 0.5657, 0.823], ["Ti", 0.1371, 0.0689, 0.7564], ["O", 0.9726, 0.1586, 0.8444], ["Ti", 0.7308, 0.8494, 0.555], ["O", 0.3355, 0.8404, 0.7713], ["O", 0.2771, 0.922, 0.6227], ["O", 0.5936, 0.6538, 0.9684], ["Ti", 0.2428, 0.4714, 0.8051], ["Ti", 0.7729, 0.3691, 0.929], ["O", 0.1603, 0.8722, 0.7059], ["Ti", 0.3907, 0.9573, 0.8048], ["O", 0.7448, 0.7507, 0.5063], ["O", 0.5024, 0.1948, 0.9041], ["O", 0.4341, 0.3398, 0.661], ["O", 0.421, 0.8144, 0.576], ["O", 0.8982, 0.0216, 0.6137], ["O", 0.4893, 0.7304, 0.6426], ["O", 0.7193, 0.6209, 0.6842], ["O", 0.1868, 0.1372, 0.6223], ["O", 0.3964, 0.9215, 0.6851], ["O", 0.2693, 0.547, 0.8521], ["Ti", 0.6202, 0.4683, 0.8428], ["Ti", 0.9219, 0.7415, 0.504], ["O", 0.463, 0.0254, 0.5967], ["O", 0.6663, 0.2924, 0.8194], ["Ti", 0.4814, 0.3532, 0.9222], ["O", 0.0409, 0.5221, 0.5749], ["O", 0.4609, 0.6053, 0.5309], ["O", 0.72, 0.15, 0.6342], ["O", 0.5488, 0.5366, 0.6283], ["O", 0.2145, 0.4801, 0.9339], ["O", 0.1328, 0.2103, 0.7805], ["O", 0.4436, 0.1411, 0.8155], ["O", 0.0282, 0.6865, 0.9681], ["O", 0.0621, 0.0126, 0.6638], ["O", 0.0881, 0.3192, 0.8707], ["Ti", 0.3939, 0.8805, 0.9124], ["Al", 0.4274, 0.8648, 0.5238], ["Ti", 0.805, 0.208, 0.8276], ["O", 0.4032, 0.8331, 0.9757], ["O", 0.985, 0.2562, 0.6416], ["Ti", 0.4895, 0.6482, 0.5916], ["O", 0.5127, 0.9455, 0.7683], ["O", 0.6199, 0.3694, 0.9413], ["O", 0.608, 0.5873, 0.8775], ["O", 0.9022, 0.8371, 0.4571], ["Ti", 0.0263, 0.1211, 0.6225], ["O", 0.5385, 0.1941, 0.5326], ["Ti", 0.5515, 0.2133, 0.8471], ["O", 0.6681, 0.1172, 0.8646], ["O", 0.3791, 0.2496, 0.5881], ["O", 0.9527, 0.7288, 0.5621], ["Ti", 0.59, 0.6738, 0.5094]]}, "structure_after_r2scan": {"lattice_angstrom": [[11.782, 0.0, 0.0], [0.0, 11.782, 0.0], [0.0, 0.0, 32.715]], "sites_fractional": [["Ga", 0.998, 0.9598, 0.436], ["In", 0.2855, 0.2988, 0.4649], ["Ga", 0.967, 0.4461, 0.4662], ["In", 0.2374, 0.7736, 0.4623], ["Ga", 0.5222, 0.0292, 0.46], ["In", 0.76, 0.2314, 0.443], ["Ga", 0.5014, 0.4989, 0.4424], ["In", 0.7564, 0.7422, 0.4346], ["As", 0.1136, 0.371, 0.4148], ["As", 0.3869, 0.1396, 0.4152], ["As", 0.134, 0.8565, 0.3973], ["As", 0.3746, 0.6388, 0.4102], ["As", 0.6149, 0.3636, 0.4033], ["As", 0.8943, 0.1126, 0.3995], ["As", 0.6031, 0.881, 0.4087], ["As", 0.8907, 0.6031, 0.3997], ["Ga", 0.0069, 0.2519, 0.3609], ["In", 0.26, 0.0105, 0.3626], ["Ga", 0.9929, 0.7389, 0.3578], ["In", 0.2435, 0.5018, 0.3646], ["Ga", 0.4968, 0.2465, 0.3604], ["In", 0.743, 0.9942, 0.3597], ["Ga", 0.4943, 0.7508, 0.3616], ["In", 0.7437, 0.4946, 0.3584], ["As", 0.1151, 0.125, 0.3151], ["As", 0.385, 0.375, 0.3151], ["As", 0.1151, 0.625, 0.3151], ["As", 0.385, 0.875, 0.3151], ["As", 0.6151, 0.125, 0.3151], ["As", 0.885, 0.375, 0.3151], ["As", 0.6151, 0.625, 0.3151], ["As", 0.885, 0.875, 0.3151], ["Ga", 0.0, 0.0, 0.2701], ["In", 0.25, 0.25, 0.2701], ["Ga", 0.0, 0.5, 0.2701], ["In", 0.25, 0.75, 0.2701], ["Ga", 0.5, 0.0, 0.2701], ["In", 0.75, 0.25, 0.2701], ["Ga", 0.5, 0.5, 0.2701], ["In", 0.75, 0.75, 0.2701], ["As", 0.1151, 0.375, 0.2251], ["As", 0.385, 0.125, 0.2251], ["As", 0.1151, 0.875, 0.2251], ["As", 0.385, 0.625, 0.2251], ["As", 0.6151, 0.375, 0.2251], ["As", 0.885, 0.125, 0.2251], ["As", 0.6151, 0.875, 0.2251], ["As", 0.885, 0.625, 0.2251], ["Ga", 0.0, 0.25, 0.1801], ["In", 0.25, 0.0, 0.1801], ["Ga", 0.0, 0.75, 0.1801], ["In", 0.25, 0.5, 0.1801], ["Ga", 0.5, 0.25, 0.1801], ["In", 0.75, 0.0, 0.1801], ["Ga", 0.5, 0.75, 0.1801], ["In", 0.75, 0.5, 0.1801], ["As", 0.1151, 0.125, 0.135], ["As", 0.385, 0.375, 0.135], ["As", 0.1151, 0.625, 0.135], ["As", 0.385, 0.875, 0.135], ["As", 0.6151, 0.125, 0.135], ["As", 0.885, 0.375, 0.135], ["As", 0.6151, 0.625, 0.135], ["As", 0.885, 0.875, 0.135], ["Ga", 0.0023, 0.0039, 0.0893], ["In", 0.2465, 0.2487, 0.0885], ["Ga", 0.0006, 0.5014, 0.0895], ["In", 0.2528, 0.7445, 0.0887], ["Ga", 0.4981, 0.9999, 0.0906], ["In", 0.7526, 0.2532, 0.0886], ["Ga", 0.5022, 0.4963, 0.0903], ["In", 0.7464, 0.7538, 0.092], ["As", 0.1186, 0.3819, 0.0409], ["As", 0.3807, 0.1147, 0.0439], ["As", 0.128, 0.8839, 0.0451], ["As", 0.3864, 0.6118, 0.0429], ["As", 0.621, 0.3853, 0.0435], ["As", 0.895, 0.1343, 0.0433], ["As", 0.616, 0.8787, 0.0456], ["As", 0.8749, 0.6272, 0.0471], ["Ga", 0.9763, 0.2878, 0.996], ["In", 0.2864, 0.961, 0.9938], ["Ga", 0.9804, 0.7755, 0.0119], ["In", 0.2914, 0.4557, 0.994], ["Ga", 0.5116, 0.2371, 0.0063], ["In", 0.7393, 0.0223, 0.0044], ["Ga", 0.5028, 0.7478, 0.0035], ["In", 0.724, 0.5436, 0.9956], ["Al", 0.3672, 0.5282, 0.5249], ["O", 0.5182, 0.3785, 0.8652], ["Ti", 0.8845, 0.578, 0.6961], ["Ti", 0.4552, 0.8454, 0.7346], ["O", 0.9996, 0.1006, 0.9392], ["Al", 0.4856, 0.5708, 0.7615], ["O", 0.8634, 0.9404, 0.6985], ["O", 0.1904, 0.7429, 0.5818], ["O", 0.6302, 0.61, 0.5675], ["Ti", 0.8596, 0.075, 0.7419], ["Ti", 0.1952, 0.9869, 0.6664], ["Ti", 0.7482, 0.2458, 0.693], ["Ti", 0.3313, 0.2225, 0.7909], ["O", 0.1942, 0.7204, 0.9093], ["Al", 0.9457, 0.4767, 0.7902], ["O", 0.5123, 0.4892, 0.7175], ["O", 0.2961, 0.8407, 0.5187], ["O", 0.8154, 0.5226, 0.9408], ["O", 0.6748, 0.0135, 0.5498], ["Ti", 0.8995, 0.2773, 0.529], ["O", 0.0198, 0.551, 0.8975], ["O", 0.5881, 0.813, 0.513], ["O", 0.8806, 0.3696, 0.5815], ["O", 0.3076, 0.3445, 0.8232], ["Ti", 0.9833, 0.0406, 0.5238], ["Al", 0.0629, 0.2955, 0.8201], ["O", 0.7239, 0.0832, 0.7083], ["O", 0.0741, 0.0103, 0.4824], ["Al", 0.1005, 0.4331, 0.9127], ["O", 0.2708, 0.0657, 0.5517], ["O", 0.4093, 0.3249, 0.9728], ["O", 0.8868, 0.1416, 0.4983], ["O", 0.29, 0.9769, 0.931], ["O", 0.0956, 0.4466, 0.7985], ["O", 0.973, 0.7976, 0.6361], ["O", 0.0146, 0.8791, 0.9129], ["O", 0.7506, 0.2396, 0.549], ["O", 0.5982, 0.3319, 0.5979], ["O", 0.0399, 0.3261, 0.9444], ["Al", 0.4888, 0.3413, 0.7118], ["O", 0.8825, 0.2144, 0.7234], ["Ti", 0.4312, 0.0837, 0.5547], ["O", 0.8407, 0.3539, 0.4791], ["Ti", 0.0, 0.213, 0.8998], ["O", 0.8121, 0.1115, 0.795], ["O", 0.8808, 0.7169, 0.8957], ["Ti", 0.1089, 0.651, 0.5526], ["Ti", 0.621, 0.082, 0.9218], ["O", 0.6403, 0.9224, 0.6487], ["Ti", 0.7448, 0.2979, 0.6078], ["Ti", 0.9207, 0.9671, 0.9397], ["Ti", 0.298, 0.6137, 0.9049], ["O", 0.2184, 0.5378, 0.526], ["Ti", 0.9954, 0.8485, 0.6879], ["O", 0.585, 0.5314, 0.7981], ["O", 0.2344, 0.2989, 0.5254], ["O", 0.2218, 0.0897, 0.7088], ["O", 0.7669, 0.819, 0.5857], ["O", 0.2764, 0.0591, 0.7901], ["O", 0.0079, 0.167, 0.5603], ["O", 0.4018, 0.4392, 0.4822], ["O", 0.899, 0.8969, 0.9888], ["O", 0.9702, 0.5029, 0.6564], ["O", 0.1024, 0.7294, 0.4993], ["O", 0.5366, 0.9592, 0.9199], ["Ti", 0.7615, 0.0078, 0.6584], ["Al", 0.5383, 0.6284, 0.9197], ["Ti", 0.4935, 0.8861, 0.6338], ["O", 0.4601, 0.9792, 0.51], ["Ti", 0.2307, 0.2099, 0.5779], ["Ti", 0.0006, 0.404, 0.6165], ["O", 0.4064, 0.4995, 0.5766], ["O", 0.0108, 0.0238, 0.7538], ["O", 0.3945, 0.2803, 0.7478], ["O", 0.8819, 0.9165, 0.5283], ["Al", 0.1427, 0.4139, 0.5447], ["O", 0.0259, 0.3723, 0.5137], ["O", 0.9153, 0.3338, 0.8075], ["O", 0.1457, 0.3418, 0.594], ["O", 0.8993, 0.4964, 0.7406], ["Ti", 0.8705, 0.5752, 0.8784], ["O", 0.438, 0.5149, 0.9264], ["Ti", 0.0334, 0.721, 0.9167], ["O", 0.6247, 0.2866, 0.7183], ["O", 0.8328, 0.3244, 0.9791], ["O", 0.6526, 0.1145, 0.4732], ["O", 0.4247, 0.7202, 0.9064], ["O", 0.7698, 0.3677, 0.6562], ["O", 0.7768, 0.4382, 0.8721], ["Ti", 0.4595, 0.372, 0.613], ["Ti", 0.214, 0.9002, 0.5692], ["O", 0.6098, 0.1398, 0.9775], ["O", 0.3963, 0.9112, 0.8552], ["O", 0.5162, 0.6974, 0.7326], ["O", 0.3428, 0.5493, 0.774], ["O", 0.8499, 0.2505, 0.8956], ["O", 0.9501, 0.7123, 0.7099], ["Ti", 0.5786, 0.6045, 0.6817], ["O", 0.9393, 0.5861, 0.4881], ["O", 0.0634, 0.9472, 0.5705], ["Ti", 0.9202, 0.8571, 0.5901], ["Al", 0.6559, 0.1445, 0.5268], ["O", 0.7647, 0.0167, 0.9379], ["O", 0.619, 0.5792, 0.4669], ["O", 0.8946, 0.5768, 0.8243], ["Ti", 0.1483, 0.0866, 0.7563], ["O", 0.995, 0.1679, 0.8463], ["Ti", 0.7268, 0.8781, 0.5379], ["O", 0.3405, 0.8482, 0.7703], ["O", 0.267, 0.9221, 0.6193], ["O", 0.5978, 0.6587, 0.9687], ["Ti", 0.2503, 0.4822, 0.8087], ["Ti", 0.7835, 0.3754, 0.9295], ["O", 0.1516, 0.8616, 0.6956], ["Ti", 0.3993, 0.9627, 0.804], ["O", 0.7683, 0.7296, 0.5026], ["O", 0.5093, 0.2035, 0.9065], ["O", 0.4306, 0.3294, 0.6632], ["O", 0.4564, 0.7936, 0.5834], ["O", 0.8768, 0.0077, 0.6144], ["O", 0.5282, 0.7209, 0.6465], ["O", 0.7288, 0.6057, 0.6855], ["O", 0.1709, 0.1265, 0.6218], ["O", 0.4202, 0.9035, 0.6834], ["O", 0.2678, 0.5623, 0.8551], ["Ti", 0.6349, 0.4728, 0.8447], ["Ti", 0.9401, 0.733, 0.4989], ["O", 0.4765, 0.0123, 0.6006], ["O", 0.6794, 0.2985, 0.8226], ["Ti", 0.4904, 0.3622, 0.9237], ["O", 0.0579, 0.5181, 0.5772], ["O", 0.4494, 0.6565, 0.5214], ["O", 0.7336, 0.1646, 0.6392], ["O", 0.5296, 0.5188, 0.6368], ["O", 0.2213, 0.4923, 0.9363], ["O", 0.1516, 0.2275, 0.7818], ["O", 0.4554, 0.1471, 0.8184], ["O", 0.0303, 0.6922, 0.9689], ["O", 0.0429, 0.0079, 0.6617], ["O", 0.1003, 0.3326, 0.8724], ["Ti", 0.3986, 0.8872, 0.912], ["Al", 0.4428, 0.822, 0.529], ["Ti", 0.819, 0.2229, 0.8317], ["O", 0.4022, 0.8351, 0.9753], ["O", 0.9772, 0.2496, 0.639], ["Ti", 0.5011, 0.632, 0.5952], ["O", 0.5229, 0.9454, 0.769], ["O", 0.6298, 0.3811, 0.9428], ["O", 0.6242, 0.593, 0.8792], ["O", 0.9138, 0.8339, 0.4534], ["Ti", 0.0125, 0.1155, 0.619], ["O", 0.5161, 0.1908, 0.532], ["Ti", 0.5618, 0.2191, 0.8501], ["O", 0.6729, 0.1212, 0.8681], ["O", 0.3734, 0.2397, 0.5903], ["O", 0.9644, 0.7262, 0.5565], ["Ti", 0.6256, 0.6568, 0.5138]]}, "definitions": "The barrier for holes is the channel's valence edge less the insulator's, and that for electrons is the insulator's conduction edge less the channel's. By our own rule, the glass's valence edge passes over one filled level for every 20 anions, which in oxides usually puts it 0.2 to 0.7 eV under the highest, and with nitrogen can put it further. Its conduction edge passes over up to as many empty levels that are spread over fewer than ten atoms.", "run_times": ["r²SCAN and HSE06 on the channel's crystal in our DFT code (8 atoms): 279 s on 16 vCPUs (AMD EPYC).", "melt, quench and vibrations of the glass with PET-MAD, 6 runs (116 atoms): 2,775 to 2,867 s each on 4 vCPUs (AMD EPYC).", "r²SCAN relaxation of the glass in our DFT code, 6 runs (116 atoms): 217 to 786 s each on 16 vCPUs (AMD EPYC, Intel Xeon).", "levels of the glass in our DFT code, once with HSE06 and twice with dielectric-dependent PBE0, 6 runs (116 atoms): 371 to 501 s each on 16 vCPUs (AMD EPYC, Intel Xeon).", "melt and quench of the insulator on the channel with PET-MAD, 10 runs (245 atoms): 866 to 1,718 s each on 16 vCPUs (AMD EPYC, Intel Xeon).", "r²SCAN relaxation of the stack in our DFT code, 10 runs (245 atoms): 226 to 738 s each on 16 vCPUs (AMD EPYC, Intel Xeon)."]}